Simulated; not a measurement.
{"material": "amorphous SiO₂/largely crystalline HfO₂ with an oxide layer of 50% Sr and 50% V", "family": "dipole layers between amorphous silica and largely crystalline hafnia", "design": {"dopant": "V", "codopant": "Sr", "share": 50}, "added_cations_1e14_per_cm2": {"Sr": 3.63, "V": 3.63}, "method": "Learned potentials made this structure. NEP89 quenched the two films, and PET-MAD relaxed them, and then, with every mass set to 25 u, melted the middle of the stack at 5000 K, held it at 3200 K for 4.5 ps, cooled it to 1400 K in 9 ps and then to 100 K, and relaxed it. r²SCAN at 500 eV (PAW, Γ point, dipole correction) then relaxed it for up to 12 steps, towards 0.12 eV/Å. Atoms tagged 0 stayed where the potentials put them, and those tagged 2 moved as one body. The undoped stacks' and crystalline oxides' values were calculated beforehand in the DFT code, with the same PAW files. A threshold shift is the vacuum step of a blank, which is the same stack with a layer of HfO₂, less this stack's.", "check_against_measurements": "This method missed its check: for six elements, differences between mean shifts were 0.32 V off, where 0.25 was allowed and predicting no change gives 0.44. That supports a large change's direction, and not its size. The other quantities are unchecked. Measured with Sr alone, in other stacks: the most negative of five caps of unknown dose (Kirsch et al., Applied Physics Letters, 2008), whose shifts were 0.25 to 0.6 V in size (Sivasubramani et al., VLSI Symposium 2007). No measured shift was compared for V.", "limits": "There is no silicon channel, gate metal or fixed charge, and the layer was put at the interface by hand. The potentials have no explicit long-range electrostatics. PET-MAD's energies favour large dipoles more than r²SCAN's do, so it probably exaggerates differences between layers. The slab's free faces can set its gap. The melt's height is fixed by an assumed volume for each oxide, which the added thickness mostly repeats.", "note": "This is one small glass. Its step scatters from glass to glass by 0.6 to 1.2 V, depending on the layer, so only the mean of many is a prediction. A state's shares are as the DFT code divides it among the atoms, and another division would give other shares.", "zero_of_the_shifts": "The blank only adds HfO₂ to HfO₂, which should shift nothing, yet its vacuum step lies 0.26 ± 0.05 V from that of the stack with no layer, for an unknown cause. So the zero of these shifts is unsure by about that much, and those from the blank were mostly more negative than the measured ones.", "threshold_shift_of_all_cells_V": {"mean": -0.648, "standard_error": 0.08, "cells": 126, "mean_from_the_stack_with_no_layer": -0.387}, "r2SCAN": {"vacuum_step_hafnia_less_silica_eV": -1.633, "slab_gap_eV": 1.921, "highest_filled_state_shares": {"O": 0.93, "Si": 0.03, "Hf": 0.0, "V": 0.03, "Sr": 0.01}, "lowest_empty_state_shares": {"O": 0.25, "Si": 0.0, "Hf": 0.02, "V": 0.73, "Sr": 0.0}, "threshold_shift_V": 0.606, "largest_force_left_eV_per_angstrom": 0.087, "dopants": {"Sr": {"effective_coordination_number": 4.71, "oxygen_bond_angstrom": 2.528, "share_of_its_oxygens_on_Si": 0.62, "share_of_its_oxygens_on_Hf": 0.25}, "V": {"effective_coordination_number": 3.75, "oxygen_bond_angstrom": 1.723, "share_of_its_oxygens_on_Si": 0.07, "share_of_its_oxygens_on_Hf": 0.53}}, "Si_O_Si_bridges": 44, "oxygens_on_one_Si": 8, "O_O_bonds": 0}, "structure_from_the_learned_potentials": {"cell_angstrom": [10.5, 10.5, 30.0], "elements": "O Si O Si O O O O O O Si O Si O O O O Si O Si O O O Si O O Si O O O O Si Si Si O O Si O Si O O O O O O O Si Si Si O Si O Si Si O Si O O O O Si O Si Si O O O O O O Si O O Hf O O O O O O O Hf O O Hf O O Hf Hf Hf Hf O O O O O Hf O O O O O Hf O Hf Hf Hf O Hf O Hf Hf O O O Hf O Hf Hf O O O O Hf O O O O O O Hf O O Hf O O Hf O O Hf Hf O O O O V O O O Sr V O V O O V Sr O O Sr O O O O Sr O", "tags": "1000110001011011010110111001100111110001110011100010011110000100000001001121121222111222111222112121122121211221121121122122122221122211211222111111111111111111111111", "positions_angstrom": [[0.75, 3.126, 10.714], [8.499, 0.38, 6.684], [6.005, 5.307, 8.276], [9.253, 5.872, 7.219], [4.541, 3.893, 10.2], [7.159, 3.581, 9.891], [2.183, 1.842, 8.465], [8.112, 10.235, 8.127], [0.698, 2.908, 6.544], [6.438, 9.054, 9.8], [9.8, 2.844, 7.392], [8.212, 7.327, 10.909], [0.939, 1.926, 9.625], [5.594, 0.103, 7.658], [1.293, 4.903, 12.331], [6.077, 2.633, 12.016], [1.512, 9.627, 8.133], [7.517, 8.797, 11.058], [10.091, 1.973, 8.728], [9.49, 6.721, 10.116], [3.683, 1.698, 11.629], [7.318, 10.379, 5.672], [6.536, 1.04, 9.974], [2.721, 5.307, 12.955], [8.788, 9.783, 10.757], [7.854, 5.862, 6.387], [1.434, 7.113, 6.37], [10.45, 8.294, 13.939], [2.848, 8.328, 10.093], [1.994, 0.681, 6.104], [9.397, 4.352, 7.758], [0.69, 9.587, 13.382], [9.649, 0.51, 11.321], [0.005, 4.256, 11.668], [1.675, 10.302, 14.493], [6.789, 9.097, 12.445], [5.011, 2.874, 6.469], [5.503, 6.865, 6.169], [4.252, 7.87, 6.177], [8.659, 1.828, 11.336], [1.773, 9.149, 12.215], [0.574, 0.614, 10.519], [9.069, 6.907, 8.483], [4.816, 9.271, 5.461], [0.422, 7.425, 10.617], [2.804, 6.786, 12.156], [4.48, 3.062, 11.645], [2.5, 8.381, 8.525], [2.096, 2.129, 6.86], [8.59, 2.023, 6.662], [1.853, 7.792, 11.303], [5.71, 4.23, 5.888], [5.738, 3.947, 9.152], [0.962, 0.122, 15.941], [3.91, 4.249, 12.604], [7.167, 2.272, 10.852], [9.698, 5.19, 10.597], [1.685, 7.072, 7.989], [0.053, 6.23, 6.251], [9.991, 10.393, 6.378], [1.025, 9.971, 6.603], [2.632, 5.386, 14.527], [6.66, 10.376, 8.84], [6.28, 5.552, 6.675], [3.852, 8.416, 7.644], [5.303, 1.534, 5.587], [3.381, 3.003, 6.435], [5.571, 2.79, 8.014], [1.128, 8.597, 5.775], [9.528, 4.076, 13.007], [5.718, 0.02, 6.035], [2.946, 6.941, 5.684], [8.158, 5.279, 20.902], [9.074, 1.305, 16.993], [6.372, 9.23, 22.719], [6.465, 5.302, 18.856], [8.126, 7.858, 20.776], [6.369, 3.983, 22.721], [4.672, 8.269, 17.622], [8.122, 3.657, 24.531], [8.121, 8.908, 24.532], [4.619, 5.097, 23.014], [2.516, 8.182, 19.493], [10.201, 8.23, 19.297], [9.932, 1.634, 20.367], [9.87, 9.231, 22.716], [1.128, 1.214, 24.479], [8.12, 10.346, 23.006], [9.747, 6.578, 20.369], [2.766, 1.59, 20.5], [8.073, 3.987, 19.26], [9.873, 1.256, 22.525], [4.622, 1.214, 24.478], [2.868, 3.984, 22.721], [8.214, 5.108, 15.964], [1.07, 0.079, 20.862], [4.622, 10.344, 23.007], [4.634, 0.121, 20.933], [1.118, 3.654, 24.539], [7.97, 10.145, 17.415], [0.275, 4.879, 15.482], [6.371, 6.507, 22.529], [2.87, 7.76, 24.111], [9.326, 7.507, 16.553], [2.87, 2.508, 24.106], [4.769, 4.185, 18.768], [9.871, 2.51, 24.107], [9.152, 5.676, 18.564], [1.192, 9.596, 18.946], [1.116, 8.908, 24.533], [1.12, 5.095, 23.014], [8.405, 9.281, 19.131], [5.012, 0.465, 16.028], [2.873, 1.261, 22.519], [7.95, 0.094, 20.64], [2.983, 6.39, 20.348], [4.616, 3.655, 24.535], [6.491, 6.706, 20.369], [4.348, 9.379, 19.215], [9.874, 3.98, 22.72], [8.113, 1.218, 24.476], [4.42, 2.671, 20.247], [1.127, 6.467, 24.483], [1.119, 10.347, 23.006], [4.868, 7.846, 20.394], [2.875, 6.51, 22.527], [2.869, 9.235, 22.724], [9.87, 6.506, 22.529], [8.122, 6.466, 24.484], [7.351, 7.616, 18.458], [6.281, 1.476, 20.402], [6.369, 1.257, 22.52], [4.622, 8.904, 24.532], [6.371, 7.758, 24.111], [5.744, 0.35, 18.687], [1.122, 2.658, 20.368], [9.871, 7.763, 24.108], [2.961, 5.056, 18.891], [4.726, 5.327, 20.837], [6.368, 2.509, 24.104], [8.122, 5.096, 23.011], [4.621, 6.464, 24.488], [2.869, 0.307, 18.93], [4.423, 2.743, 17.32], [1.386, 9.385, 16.946], [4.99, 7.095, 16.38], [1.079, 5.794, 20.837], [7.157, 1.932, 16.497], [9.983, 0.278, 18.793], [1.425, 7.221, 15.528], [9.391, 4.244, 14.861], [4.575, 5.528, 16.918], [5.648, 1.427, 17.135], [10.086, 0.167, 12.845], [9.413, 2.698, 18.517], [8.122, 6.58, 17.085], [2.372, 3.657, 16.252], [4.04, 7.585, 15.151], [9.857, 10.486, 15.661], [8.115, 9.023, 14.722], [8.16, 2.632, 20.79], [6.495, 2.807, 18.875], [6.75, 7.214, 15.976], [1.085, 1.557, 16.631], [4.418, 10.034, 11.957], [9.332, 2.691, 15.387]]}, "structure_after_r2SCAN": {"cell_angstrom": [10.5, 10.5, 30.0], "elements": "O Si O Si O O O O O O Si O Si O O O O Si O Si O O O Si O O Si O O O O Si Si Si O O Si O Si O O O O O O O Si Si Si O Si O Si Si O Si O O O O Si O Si Si O O O O O O Si O O Hf O O O O O O O Hf O O Hf O O Hf Hf Hf Hf O O O O O Hf O O O O O Hf O Hf Hf Hf O Hf O Hf Hf O O O Hf O Hf Hf O O O O Hf O O O O O O Hf O O Hf O O Hf O O Hf Hf O O O O V O O O Sr V O V O O V Sr O O Sr O O O O Sr O", "tags": "1000110001011011010110111001100111110001110011100010011110000100000001001121121222111222111222112121122121211221121121122122122221122211211222111111111111111111111111", "positions_angstrom": [[0.796, 3.132, 10.675], [8.499, 0.38, 6.684], [6.005, 5.307, 8.276], [9.253, 5.872, 7.219], [4.537, 3.871, 10.191], [7.15, 3.571, 9.906], [2.183, 1.842, 8.465], [8.112, 10.235, 8.127], [0.698, 2.908, 6.544], [6.449, 9.026, 9.759], [9.8, 2.844, 7.392], [8.25, 7.319, 10.915], [0.949, 1.914, 9.61], [5.594, 0.103, 7.658], [1.291, 4.918, 12.301], [6.051, 2.59, 12.007], [1.512, 9.627, 8.133], [7.527, 8.781, 11.006], [10.091, 1.973, 8.728], [9.519, 6.734, 10.091], [3.649, 1.669, 11.601], [7.318, 10.379, 5.672], [6.523, 1.028, 9.973], [2.738, 5.306, 12.887], [8.785, 9.77, 10.671], [7.854, 5.862, 6.387], [1.434, 7.113, 6.37], [10.605, 8.233, 13.86], [2.901, 8.322, 10.066], [1.994, 0.681, 6.104], [9.397, 4.352, 7.758], [0.76, 9.563, 13.29], [9.637, 0.479, 11.279], [0.033, 4.268, 11.588], [1.756, 10.375, 14.319], [6.811, 9.1, 12.394], [5.011, 2.874, 6.469], [5.503, 6.865, 6.169], [4.252, 7.87, 6.177], [8.642, 1.79, 11.341], [1.838, 9.149, 12.128], [0.571, 0.616, 10.51], [9.069, 6.907, 8.483], [4.816, 9.271, 5.461], [0.451, 7.441, 10.579], [2.851, 6.753, 12.064], [4.461, 3.018, 11.618], [2.5, 8.381, 8.525], [2.096, 2.129, 6.86], [8.59, 2.023, 6.662], [1.894, 7.778, 11.249], [5.71, 4.23, 5.888], [5.738, 3.947, 9.152], [1.047, 0.132, 15.772], [3.888, 4.196, 12.584], [7.155, 2.252, 10.854], [9.751, 5.197, 10.51], [1.685, 7.072, 7.989], [0.053, 6.23, 6.251], [9.991, 10.393, 6.378], [1.025, 9.971, 6.603], [2.669, 5.422, 14.453], [6.66, 10.376, 8.84], [6.28, 5.552, 6.675], [3.852, 8.416, 7.644], [5.303, 1.534, 5.587], [3.381, 3.003, 6.435], [5.571, 2.79, 8.014], [1.128, 8.597, 5.775], [9.498, 4.084, 12.87], [5.718, 0.02, 6.035], [2.946, 6.941, 5.684], [8.174, 5.272, 20.623], [9.104, 1.27, 16.752], [6.386, 9.23, 22.434], [6.506, 5.302, 18.572], [8.155, 7.852, 20.503], [6.384, 3.984, 22.435], [4.733, 8.278, 17.321], [8.137, 3.657, 24.246], [8.136, 8.909, 24.247], [4.634, 5.098, 22.729], [2.556, 8.163, 19.198], [10.237, 8.2, 19.03], [9.949, 1.63, 20.099], [9.885, 9.232, 22.43], [1.143, 1.215, 24.194], [8.135, 10.346, 22.721], [9.773, 6.559, 20.095], [2.796, 1.587, 20.218], [8.097, 3.969, 18.983], [9.888, 1.257, 22.24], [4.637, 1.215, 24.193], [2.883, 3.985, 22.436], [8.218, 5.024, 15.787], [1.093, 0.074, 20.595], [4.637, 10.345, 22.722], [4.651, 0.124, 20.646], [1.134, 3.655, 24.254], [7.992, 10.094, 17.134], [0.295, 4.841, 15.321], [6.386, 6.508, 22.244], [2.885, 7.761, 23.825], [9.379, 7.444, 16.319], [2.885, 2.508, 23.821], [4.807, 4.202, 18.451], [9.886, 2.511, 23.822], [9.206, 5.638, 18.308], [1.216, 9.582, 18.727], [1.131, 8.908, 24.248], [1.135, 5.096, 22.728], [8.436, 9.264, 18.866], [5.052, 0.46, 15.706], [2.888, 1.262, 22.233], [7.947, 0.091, 20.358], [3.003, 6.376, 20.055], [4.631, 3.655, 24.249], [6.515, 6.697, 20.096], [4.372, 9.376, 18.919], [9.889, 3.98, 22.435], [8.128, 1.218, 24.191], [4.427, 2.677, 19.942], [1.142, 6.468, 24.197], [1.134, 10.348, 22.72], [4.913, 7.857, 20.098], [2.89, 6.511, 22.241], [2.884, 9.236, 22.439], [9.885, 6.507, 22.244], [8.137, 6.467, 24.199], [7.395, 7.589, 18.193], [6.29, 1.478, 20.114], [6.384, 1.258, 22.235], [4.637, 8.905, 24.247], [6.386, 7.759, 23.826], [5.761, 0.351, 18.39], [1.141, 2.644, 20.094], [9.886, 7.764, 23.823], [2.988, 5.069, 18.584], [4.751, 5.33, 20.542], [6.384, 2.51, 23.819], [8.137, 5.097, 22.726], [4.636, 6.465, 24.203], [2.89, 0.3, 18.666], [4.47, 2.732, 17.031], [1.478, 9.382, 16.743], [5.067, 7.099, 16.087], [1.106, 5.781, 20.554], [7.2, 1.909, 16.23], [9.99, 0.243, 18.548], [1.477, 7.169, 15.51], [9.415, 4.201, 14.706], [4.641, 5.538, 16.645], [5.679, 1.41, 16.83], [10.068, 0.065, 12.784], [9.429, 2.664, 18.265], [8.16, 6.54, 16.855], [2.405, 3.581, 15.981], [4.156, 7.601, 14.837], [9.952, 10.444, 15.484], [8.217, 8.986, 14.545], [8.178, 2.634, 20.525], [6.516, 2.805, 18.594], [6.83, 7.184, 15.712], [1.123, 1.551, 16.488], [4.425, 10.014, 12.03], [9.414, 2.623, 15.166]]}, "run_times": ["melt and quench of 2 cells with the learned potential PET-MAD, 64 runs (166 atoms): 2,007 to 5,670 s each on 4 vCPUs (AMD EPYC, Intel Xeon).", "r²SCAN relaxation, 128 runs (166 atoms): 115 to 1,144 s each on 16 vCPUs (AMD EPYC, Intel Xeon).", "HSE06 single point, 4 runs (166 atoms): 723 to 1,045 s each on 16 vCPUs (AMD EPYC, Intel Xeon)."]}